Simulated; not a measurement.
{"series": "Ions by the loss of I from SiMeₙI, in the gas", "what_changes": "the number of Me ligands, n", "about": "These values are gathered from the members' own records, and the series may have further members that aren't given here. A pair of members is compared in the methods that have both. The methods disagree on it if two put it in opposite orders, each by more than any stated margin, and it's otherwise too close to tell if one is within that margin. Signs are counted likewise. A percentage is null where the mean size is within the margin. Agreement between methods doesn't show that they're right.", "quantities": [{"quantity": "the threshold at 0 K of dissociative attachment, with the electron on what is lost, in eV", "methods_and_checks": ["A threshold is the least energy that an electron has to bring for the parts at rest, with no barrier or resonance calculated, and a negative one means that the step gives out energy. Single points in PySCF, in a triple-zeta basis with diffuse functions (quadruple zeta for CCSD(T)), on ωB97X-D3(BJ) structures, with a shared spin–orbit shift and, unless the value is vertical, zero-point energy. A member may never have been made. Each ion has the lowest form that any start reached. Other isomers weren't searched for, and may lie lower. Thresholds of attachment aren't checked against measurements."], "members": [{"member": "e⁻ + SiI → Si + I⁻", "ωB97M-V": 0.06, "PBE0-D3(BJ)": 0.17, "r²SCAN-D4": 0.13, "B2GP-PLYP-D3(BJ)": 0.11, "CCSD(T)": 0.01}, {"member": "e⁻ + SiMeI → SiMe + I⁻", "ωB97M-V": 0.14, "PBE0-D3(BJ)": 0.14, "r²SCAN-D4": 0.07, "B2GP-PLYP-D3(BJ)": 0.15, "CCSD(T)": 0.07}, {"member": "e⁻ + SiMe2I → SiMe2 + I⁻", "ωB97M-V": -0.77, "PBE0-D3(BJ)": -0.37, "r²SCAN-D4": -0.33, "B2GP-PLYP-D3(BJ)": -0.49, "CCSD(T)": -0.69}, {"member": "e⁻ + SiMe3I → SiMe3 + I⁻", "ωB97M-V": 0.61, "PBE0-D3(BJ)": 0.52, "r²SCAN-D4": 0.42, "B2GP-PLYP-D3(BJ)": 0.6, "CCSD(T)": 0.53}], "agreement": {"margin": 0.05, "all methods": {"on_each_member's_sign": {"agree": 3, "disagree": 0, "too_close_to_tell": 1}, "on_each_pair's_order": {"agree": 5, "disagree": 1}}, "PBE0-D3(BJ) against ωB97M-V": {"on_each_member's_sign": {"agree": 4, "disagree": 0}, "on_each_pair's_order": {"agree": 5, "disagree": 0, "too_close_to_tell": 1}, "mean_difference": 0.105, "mean_absolute_difference_as_percent_of_the_mean_size": 38.0, "mean_absolute_difference_in_changes_between_members_as_percent_of_their_mean_size": 37.4}, "r²SCAN-D4 against ωB97M-V": {"on_each_member's_sign": {"agree": 4, "disagree": 0}, "on_each_pair's_order": {"agree": 5, "disagree": 1}, "mean_difference": 0.0625, "mean_absolute_difference_as_percent_of_the_mean_size": 48.7, "mean_absolute_difference_in_changes_between_members_as_percent_of_their_mean_size": 48.1}, "B2GP-PLYP-D3(BJ) against ωB97M-V": {"on_each_member's_sign": {"agree": 4, "disagree": 0}, "on_each_pair's_order": {"agree": 5, "disagree": 0, "too_close_to_tell": 1}, "mean_difference": 0.0825, "mean_absolute_difference_as_percent_of_the_mean_size": 22.2, "mean_absolute_difference_in_changes_between_members_as_percent_of_their_mean_size": 21.6}, "CCSD(T) against ωB97M-V": {"on_each_member's_sign": {"agree": 3, "disagree": 0, "too_close_to_tell": 1}, "on_each_pair's_order": {"agree": 6, "disagree": 0}, "mean_difference": -0.03, "mean_absolute_difference_as_percent_of_the_mean_size": 17.7, "mean_absolute_difference_in_changes_between_members_as_percent_of_their_mean_size": 11.8}}}, {"quantity": "the threshold at 0 K of dissociative ionisation, in eV", "methods_and_checks": ["A threshold is the least energy that an electron has to bring for the parts at rest, with no barrier or resonance calculated, and a negative one means that the step gives out energy. Single points in PySCF, in a triple-zeta basis with diffuse functions (quadruple zeta for CCSD(T)), on ωB97X-D3(BJ) structures, with a shared spin–orbit shift and, unless the value is vertical, zero-point energy. A member may never have been made. Each ion has the lowest form that any start reached. Other isomers weren't searched for, and may lie lower. The check that follows covers only the members that are marked as within it. On 16 measured thresholds of dissociative ionisation (of halomethanes, three hydrides and three carbonyls), ωB97M-V is off by a mean of 0.25 eV (2.1%), which passes the limit of 3% that was set beforehand, as do its trends."], "members": [{"member": "e⁻ + SiI → Si⁺ + I + 2 e⁻", "ωB97M-V": 10.88, "PBE0-D3(BJ)": 11.33, "r²SCAN-D4": 11.43, "B2GP-PLYP-D3(BJ)": 11.02, "CCSD(T)": 11.07}, {"member": "e⁻ + SiMeI → SiMe⁺ + I + 2 e⁻", "ωB97M-V": 9.85, "PBE0-D3(BJ)": 10.2, "r²SCAN-D4": 10.25, "B2GP-PLYP-D3(BJ)": 10.02, "CCSD(T)": 10.02}, {"member": "e⁻ + SiMe2I → SiMe2⁺ + I + 2 e⁻", "ωB97M-V": 9.9, "PBE0-D3(BJ)": 10.16, "r²SCAN-D4": 10.16, "B2GP-PLYP-D3(BJ)": 10.06, "CCSD(T)": 10.09}, {"member": "e⁻ + SiMe3I → SiMe3⁺ + I + 2 e⁻", "ωB97M-V": 9.59, "PBE0-D3(BJ)": 9.73, "r²SCAN-D4": 9.71, "B2GP-PLYP-D3(BJ)": 9.67, "CCSD(T)": 9.73}], "agreement": {"margin": 0.05, "all methods": {"on_each_member's_sign": {"agree": 4, "disagree": 0}, "on_each_pair's_order": {"agree": 5, "disagree": 1}}, "PBE0-D3(BJ) against ωB97M-V": {"on_each_member's_sign": {"agree": 4, "disagree": 0}, "on_each_pair's_order": {"agree": 5, "disagree": 0, "too_close_to_tell": 1}, "mean_difference": 0.3, "mean_absolute_difference_as_percent_of_the_mean_size": 3.0, "mean_absolute_difference_in_changes_between_members_as_percent_of_their_mean_size": 26.0}, "r²SCAN-D4 against ωB97M-V": {"on_each_member's_sign": {"agree": 4, "disagree": 0}, "on_each_pair's_order": {"agree": 5, "disagree": 0, "too_close_to_tell": 1}, "mean_difference": 0.333, "mean_absolute_difference_as_percent_of_the_mean_size": 3.3, "mean_absolute_difference_in_changes_between_members_as_percent_of_their_mean_size": 36.5}, "B2GP-PLYP-D3(BJ) against ωB97M-V": {"on_each_member's_sign": {"agree": 4, "disagree": 0}, "on_each_pair's_order": {"agree": 5, "disagree": 0, "too_close_to_tell": 1}, "mean_difference": 0.137, "mean_absolute_difference_as_percent_of_the_mean_size": 1.4, "mean_absolute_difference_in_changes_between_members_as_percent_of_their_mean_size": 7.4}, "CCSD(T) against ωB97M-V": {"on_each_member's_sign": {"agree": 4, "disagree": 0}, "on_each_pair's_order": {"agree": 5, "disagree": 0, "too_close_to_tell": 1}, "mean_difference": 0.172, "mean_absolute_difference_as_percent_of_the_mean_size": 1.7, "mean_absolute_difference_in_changes_between_members_as_percent_of_their_mean_size": 4.3}}}, {"quantity": "the threshold at 0 K of dissociative attachment, with the electron on what remains, in eV", "methods_and_checks": ["A threshold is the least energy that an electron has to bring for the parts at rest, with no barrier or resonance calculated, and a negative one means that the step gives out energy. Single points in PySCF, in a triple-zeta basis with diffuse functions (quadruple zeta for CCSD(T)), on ωB97X-D3(BJ) structures, with a shared spin–orbit shift and, unless the value is vertical, zero-point energy. A member may never have been made. Each ion has the lowest form that any start reached. Other isomers weren't searched for, and may lie lower. Thresholds of attachment aren't checked against measurements."], "members": [{"member": "e⁻ + SiI → Si⁻ + I", "ωB97M-V": 1.71, "PBE0-D3(BJ)": 1.69, "r²SCAN-D4": 1.61, "B2GP-PLYP-D3(BJ)": 1.77, "CCSD(T)": 1.55}, {"member": "e⁻ + SiMeI → SiMe⁻ + I", "ωB97M-V": 2.36, "PBE0-D3(BJ)": 2.21, "r²SCAN-D4": 2.08, "B2GP-PLYP-D3(BJ)": 2.32, "CCSD(T)": 2.18}, {"member": "e⁻ + SiMe2I → SiMe2⁻ + I", "ωB97M-V": 1.84, "PBE0-D3(BJ)": 2.05, "r²SCAN-D4": 2.02, "B2GP-PLYP-D3(BJ)": 2.01, "CCSD(T)": 1.8}, {"member": "e⁻ + SiMe3I → SiMe3⁻ + I", "ωB97M-V": 2.62, "PBE0-D3(BJ)": 2.77, "r²SCAN-D4": 2.73, "B2GP-PLYP-D3(BJ)": 2.74, "CCSD(T)": 2.56}], "agreement": {"margin": 0.05, "all methods": {"on_each_member's_sign": {"agree": 4, "disagree": 0}, "on_each_pair's_order": {"agree": 6, "disagree": 0}}, "PBE0-D3(BJ) against ωB97M-V": {"on_each_member's_sign": {"agree": 4, "disagree": 0}, "on_each_pair's_order": {"agree": 6, "disagree": 0}, "mean_difference": 0.0475, "mean_absolute_difference_as_percent_of_the_mean_size": 6.2, "mean_absolute_difference_in_changes_between_members_as_percent_of_their_mean_size": 38.5}, "r²SCAN-D4 against ωB97M-V": {"on_each_member's_sign": {"agree": 4, "disagree": 0}, "on_each_pair's_order": {"agree": 6, "disagree": 0}, "mean_difference": -0.0225, "mean_absolute_difference_as_percent_of_the_mean_size": 7.9, "mean_absolute_difference_in_changes_between_members_as_percent_of_their_mean_size": 48.9}, "B2GP-PLYP-D3(BJ) against ωB97M-V": {"on_each_member's_sign": {"agree": 4, "disagree": 0}, "on_each_pair's_order": {"agree": 6, "disagree": 0}, "mean_difference": 0.0775, "mean_absolute_difference_as_percent_of_the_mean_size": 4.6, "mean_absolute_difference_in_changes_between_members_as_percent_of_their_mean_size": 21.2}, "CCSD(T) against ωB97M-V": {"on_each_member's_sign": {"agree": 4, "disagree": 0}, "on_each_pair's_order": {"agree": 6, "disagree": 0}, "mean_difference": -0.11, "mean_absolute_difference_as_percent_of_the_mean_size": 5.2, "mean_absolute_difference_in_changes_between_members_as_percent_of_their_mean_size": 16.0}}}]}